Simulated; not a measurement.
{"material": "amorphous Lu₀.₆Sc₀.₄O₁.₅ on 4H-SiC", "family": "amorphous insulators on GaN and silicon carbide", "design": {"channel": "4H-SiC", "host": "Lu", "guest": "Sc", "share": 0.4, "nitrogen": 0}, "what": "one cell of amorphous Lu₀.₆Sc₀.₄O₁.₅", "formula": "Lu24Sc16O60", "method": "Quenched from the melt with the learned potential PET-MAD, which also gave the vibrations, and relaxed with its cell in r²SCAN (our DFT code). The gap with vibrations is from one snapshot, so its difference from the gap at rest is noisy. A gap is at Γ. It passes over one filled level for every 20 anions, and up to as many empty ones that are spread over fewer than ten atoms. The optical permittivity is from r²SCAN in VASP.", "check_against_measurements": {"summary": "Barriers for holes were compared with 18 photoemission values from three groups, mostly of simple oxides on GaN. A change of insulator within one group's values was 0.63 eV off, against 1.03 eV for predicting no change, but among the metal oxides alone it was hardly better than predicting no change. Barriers for electrons failed the same check (1.6 eV off, no better than no change), and oxynitrides, the interface's own dipole and the other properties are unchecked.", "properties": {"barrier for holes": {"bar": "missed, with an error in a change of 0.63 eV, where 0.5 was allowed and predicting no change gives 1.03", "least_change_taken_as_resolved": "0.65 eV"}}, "failed": {"barrier for electrons": "an error in a change of 1.63 eV, against a bar of 0.50 and 1.60 for predicting no change"}}, "known_limit": "Against 12 measured cases on GaN and SiC, ten of this method's conduction edges were within about 0.8 eV, as often high as low. MgO's was about 3 eV too low, and that of an oxide of Al and Ti 1.5 eV too high. So a change in the barrier for electrons between insulators was no better than predicting none.", "caveats": ["By our own rule, a cell is partly crystallised if its cations' strongest Bragg peak is over half a perfect crystal's. Glassy ones have 0.15 to 0.4 of it, and some lie between.", "The hybrid's gaps of these glasses can miss those of real films by about 2 eV either way. Silica's is 9.9 eV against a measured 8.9 (Afanas'ev and Stesmans, 2000), and MgO's barriers on GaN are 2.3 eV for holes and 0.1 for electrons, against a measured 1.2 and 2.8 (Supardan and colleagues, 2019)."], "quench_ps": 13.8, "partly_crystallised": false, "density_g_cm3": 6.945, "optical_permittivity_zz": 3.709, "gap_ev": {"r2scan": 3.949, "hse06": 5.07, "dielectric_dependent_pbe0": 5.986, "dielectric_dependent_pbe0_with_vibrations": 5.718}, "cations": {"Lu": {"anions_around": 6.042, "median_bond_angstrom": 2.234}, "Sc": {"anions_around": 5.5, "median_bond_angstrom": 2.091}}, "largest_force_left_ev_angstrom": 0.057, "structure_from_learned_potential": {"lattice_angstrom": [[11.171, 0.0, 0.0], [0.0, 11.171, 0.0], [0.0, 0.0, 11.171]], "sites_fractional": [["O", 0.1505, 0.4994, 0.1622], ["Lu", 0.5651, 0.9903, 0.9531], ["Lu", 0.0237, 0.159, 0.1258], ["Lu", 0.9423, 0.4528, 0.1722], ["O", 0.0929, 0.742, 0.263], ["O", 0.3093, 0.6042, 0.3416], ["O", 0.4424, 0.7339, 0.5584], ["Lu", 0.6667, 0.625, 0.2425], ["Lu", 0.8586, 0.7419, 0.7212], ["Sc", 0.0839, 0.2569, 0.426], ["O", 0.7108, 0.3245, 0.4565], ["O", 0.4221, 0.2931, 0.0082], ["Lu", 0.7908, 0.2341, 0.2987], ["Sc", 0.3647, 0.1052, 0.4411], ["O", 0.4313, 0.442, 0.5409], ["O", 0.5432, 0.4783, 0.8124], ["O", 0.503, 0.18, 0.5171], ["O", 0.6371, 0.6018, 0.0438], ["Lu", 0.5229, 0.3557, 0.4063], ["O", 0.8032, 0.5868, 0.8533], ["Sc", 0.1907, 0.6559, 0.7936], ["Lu", 0.3151, 0.3345, 0.6451], ["O", 0.843, 0.5502, 0.6067], ["O", 0.8189, 0.1495, 0.1239], ["O", 0.1614, 0.0776, 0.798], ["Sc", 0.808, 0.4806, 0.4352], ["O", 0.4134, 0.9793, 0.8174], ["Sc", 0.4614, 0.8929, 0.1787], ["O", 0.7893, 0.7647, 0.1814], ["Lu", 0.0087, 0.9393, 0.8788], ["O", 0.9496, 0.5613, 0.3421], ["O", 0.7349, 0.3337, 0.7543], ["Sc", 0.8539, 0.27, 0.622], ["O", 0.3506, 0.9911, 0.2852], ["O", 0.3833, 0.025, 0.037], ["O", 0.2358, 0.3185, 0.8274], ["O", 0.7674, 0.4345, 0.2453], ["Lu", 0.5146, 0.6511, 0.8851], ["O", 0.5013, 0.8145, 0.9873], ["O", 0.8467, 0.8335, 0.903], ["O", 0.6472, 0.1287, 0.8566], ["Sc", 0.57, 0.3068, 0.8492], ["Lu", 0.2569, 0.4105, 0.0028], ["O", 0.6736, 0.6027, 0.4301], ["Sc", 0.4111, 0.8756, 0.662], ["O", 0.1662, 0.4176, 0.4569], ["Lu", 0.8685, 0.9959, 0.5239], ["O", 0.2996, 0.7843, 0.1198], ["O", 0.9422, 0.363, 0.4966], ["Lu", 0.1199, 0.6883, 0.0805], ["O", 0.4463, 0.225, 0.7456], ["O", 0.9588, 0.115, 0.9239], ["Sc", 0.7041, 0.5132, 0.7249], ["O", 0.1866, 0.2147, 0.0309], ["O", 0.9637, 0.3429, 0.9998], ["O", 0.1583, 0.1336, 0.2751], ["O", 0.7611, 0.117, 0.6207], ["O", 0.152, 0.5537, 0.9292], ["O", 0.2313, 0.5189, 0.6798], ["Lu", 0.3253, 0.5978, 0.5271], ["O", 0.2305, 0.1928, 0.5353], ["O", 0.0463, 0.9262, 0.4374], ["O", 0.5174, 0.7452, 0.2558], ["O", 0.6662, 0.3378, 0.0028], ["O", 0.1484, 0.808, 0.9206], ["Lu", 0.7996, 0.2213, 0.9476], ["Lu", 0.132, 0.025, 0.6096], ["Lu", 0.0444, 0.4977, 0.5991], ["Sc", 0.3267, 0.8593, 0.9436], ["O", 0.991, 0.3516, 0.7432], ["Lu", 0.8041, 0.959, 0.1844], ["Sc", 0.5428, 0.4377, 0.0734], ["O", 0.9434, 0.6048, 0.049], ["Lu", 0.3292, 0.1488, 0.8796], ["O", 0.0121, 0.9669, 0.1411], ["Lu", 0.9675, 0.4991, 0.88], ["O", 0.3034, 0.9633, 0.5549], ["O", 0.8048, 0.0468, 0.3505], ["Lu", 0.6287, 0.755, 0.539], ["Sc", 0.0765, 0.235, 0.8556], ["O", 0.1167, 0.6541, 0.5029], ["Lu", 0.3236, 0.1584, 0.1693], ["O", 0.0195, 0.6375, 0.7454], ["O", 0.4086, 0.2394, 0.3101], ["O", 0.9813, 0.9134, 0.6939], ["O", 0.6505, 0.6956, 0.7177], ["O", 0.5739, 0.9346, 0.6142], ["O", 0.5148, 0.4858, 0.2414], ["Sc", 0.5889, 0.1069, 0.6569], ["O", 0.9916, 0.1465, 0.5515], ["O", 0.3958, 0.547, 0.0246], ["O", 0.9722, 0.2829, 0.269], ["Lu", 0.1504, 0.9308, 0.2773], ["Sc", 0.3936, 0.6316, 0.1956], ["Lu", 0.9761, 0.7444, 0.4176], ["O", 0.8225, 0.8054, 0.5322], ["Sc", 0.1418, 0.5543, 0.3368], ["O", 0.6171, 0.9794, 0.1342], ["O", 0.3552, 0.7406, 0.8004], ["Sc", 0.7946, 0.6964, 0.0094]]}, "structure_after_r2scan": {"lattice_angstrom": [[11.321, -0.109, 0.144], [-0.109, 11.148, -0.088], [0.144, -0.088, 11.14]], "sites_fractional": [["O", 0.1498, 0.5018, 0.1588], ["Lu", 0.5638, 0.9922, 0.9512], ["Lu", 0.0211, 0.1606, 0.1247], ["Lu", 0.9436, 0.4554, 0.1746], ["O", 0.0895, 0.7424, 0.2634], ["O", 0.3086, 0.6032, 0.339], ["O", 0.4464, 0.7305, 0.563], ["Lu", 0.6623, 0.6268, 0.2445], ["Lu", 0.8665, 0.7426, 0.725], ["Sc", 0.08, 0.2519, 0.4235], ["O", 0.6961, 0.3305, 0.4414], ["O", 0.418, 0.2945, 0.0058], ["Lu", 0.7902, 0.2329, 0.3021], ["Sc", 0.3609, 0.1043, 0.4404], ["O", 0.4267, 0.4428, 0.5376], ["O", 0.5526, 0.4747, 0.8241], ["O", 0.5003, 0.1776, 0.5107], ["O", 0.6361, 0.6059, 0.0414], ["Lu", 0.5165, 0.3597, 0.3979], ["O", 0.8119, 0.586, 0.8562], ["Sc", 0.1916, 0.6548, 0.7902], ["Lu", 0.3158, 0.3317, 0.6452], ["O", 0.8445, 0.5545, 0.6077], ["O", 0.8183, 0.1492, 0.1242], ["O", 0.1628, 0.0763, 0.8006], ["Sc", 0.8025, 0.4811, 0.4363], ["O", 0.4138, 0.9786, 0.8185], ["Sc", 0.4597, 0.8953, 0.178], ["O", 0.7867, 0.765, 0.1828], ["Lu", 0.0131, 0.9391, 0.8874], ["O", 0.9551, 0.5567, 0.352], ["O", 0.7448, 0.3343, 0.7632], ["Sc", 0.8665, 0.2634, 0.6343], ["O", 0.3417, 0.9937, 0.2823], ["O", 0.3843, 0.0281, 0.0374], ["O", 0.2386, 0.3183, 0.8271], ["O", 0.7707, 0.4457, 0.2443], ["Lu", 0.5141, 0.6535, 0.8824], ["O", 0.4974, 0.8161, 0.988], ["O", 0.8501, 0.8333, 0.9084], ["O", 0.65, 0.1278, 0.8514], ["Sc", 0.5728, 0.3009, 0.8514], ["Lu", 0.2574, 0.4128, 0.0018], ["O", 0.6741, 0.6061, 0.432], ["Sc", 0.41, 0.8767, 0.6609], ["O", 0.1567, 0.4134, 0.4494], ["Lu", 0.8694, 0.9961, 0.52], ["O", 0.2983, 0.7857, 0.1209], ["O", 0.9299, 0.3547, 0.4977], ["Lu", 0.1215, 0.6883, 0.08], ["O", 0.4494, 0.2248, 0.7435], ["O", 0.9562, 0.1165, 0.9194], ["Sc", 0.7115, 0.5116, 0.734], ["O", 0.1842, 0.2156, 0.0302], ["O", 0.9639, 0.343, 0.0005], ["O", 0.1493, 0.1346, 0.2737], ["O", 0.759, 0.1209, 0.6094], ["O", 0.155, 0.5531, 0.9265], ["O", 0.2287, 0.5157, 0.6747], ["Lu", 0.325, 0.5984, 0.5245], ["O", 0.228, 0.1924, 0.535], ["O", 0.0486, 0.9271, 0.4384], ["O", 0.5146, 0.7488, 0.2527], ["O", 0.6604, 0.3293, 0.0092], ["O", 0.1508, 0.8077, 0.9218], ["Lu", 0.7993, 0.2232, 0.9497], ["Lu", 0.132, 0.0216, 0.6116], ["Lu", 0.0412, 0.4958, 0.5946], ["Sc", 0.3268, 0.8592, 0.9443], ["O", 0.9991, 0.3515, 0.7431], ["Lu", 0.8024, 0.9578, 0.1791], ["Sc", 0.5413, 0.4418, 0.0654], ["O", 0.9461, 0.6062, 0.0512], ["Lu", 0.3293, 0.1485, 0.8787], ["O", 0.0114, 0.9658, 0.1306], ["Lu", 0.972, 0.4991, 0.8818], ["O", 0.3037, 0.9631, 0.5576], ["O", 0.8109, 0.0448, 0.3478], ["Lu", 0.6327, 0.7525, 0.5518], ["Sc", 0.0792, 0.2352, 0.8561], ["O", 0.1218, 0.6542, 0.5032], ["Lu", 0.3178, 0.1607, 0.1686], ["O", 0.0228, 0.6362, 0.7451], ["O", 0.3976, 0.2413, 0.3108], ["O", 0.9878, 0.9081, 0.6997], ["O", 0.653, 0.6932, 0.7294], ["O", 0.5734, 0.935, 0.6137], ["O", 0.5129, 0.4883, 0.2366], ["Sc", 0.588, 0.1099, 0.6479], ["O", 0.9946, 0.1432, 0.5594], ["O", 0.3959, 0.5492, 0.0217], ["O", 0.9698, 0.2847, 0.2692], ["Lu", 0.1462, 0.9319, 0.2717], ["Sc", 0.3934, 0.634, 0.1921], ["Lu", 0.9809, 0.7414, 0.4251], ["O", 0.8246, 0.8072, 0.5387], ["Sc", 0.1429, 0.5522, 0.3353], ["O", 0.6173, 0.9797, 0.1317], ["O", 0.356, 0.7389, 0.801], ["Sc", 0.7973, 0.6942, 0.0115]]}, "run_times": ["r²SCAN and HSE06 on the channel's crystal in our DFT code (8 atoms): 8 s on 16 vCPUs (Intel Xeon).", "melt, quench and vibrations of the glass with PET-MAD, 6 runs (100 atoms): 1,513 to 2,542 s each on 4 vCPUs (AMD EPYC).", "r²SCAN relaxation of the glass in our DFT code, 6 runs (100 atoms): 186 to 622 s each on 16 vCPUs (AMD EPYC, Intel Xeon).", "levels of the glass in our DFT code, once with HSE06 and twice with dielectric-dependent PBE0, 6 runs (100 atoms): 403 to 623 s each on 16 vCPUs (AMD EPYC).", "melt and quench of the insulator on the channel with PET-MAD, 10 runs (275 atoms): 1,389 to 2,913 s each on 16 vCPUs (AMD EPYC).", "r²SCAN relaxation of the stack in our DFT code, 10 runs (371 atoms): 199 to 428 s each on 16 vCPUs (AMD EPYC, Intel Xeon)."]}